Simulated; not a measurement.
{"title": "Selective deposition: Mo(C₆H₆)₂ [bis(benzene)molybdenum] on a layer of the inhibitor aniline on bare W(110)", "layer": {"each_molecule_binds_by": "aniline → C₆H₆N* + ½ H₂", "molecules_in_the_full_cell": 4, "molecules_per_nm2": 2.7, "note": "The layer is taken as given here, whether or not it would form and last at a process's temperature."}, "notation": "A star marks what is bound to the surface, and an inhibitor's group is written as its formula in square brackets.", "series": [{"series": "Selective deposition: Mo(C₆H₆)₂ [bis(benzene)molybdenum] on a layer of aniline on each surface", "what_changes": "the surface"}, {"series": "Selective deposition: each precursor on a layer of aniline on bare W(110)", "what_changes": "the precursor"}, {"series": "Selective deposition: Mo(C₆H₆)₂ [bis(benzene)molybdenum] on a layer of each inhibitor on bare W(110)", "what_changes": "the inhibitor"}], "method": {"slab": "The slab was cut from the bulk crystal, with 4 atomic layers. The lowest 2 are held at the bulk's places. Its pattern was then repeated in a wider cell. Learned potentials proposed the layer's packing. For this record DFT relaxed all but the 42 held atoms of the slab's 136 (W₈₄C₂₄H₂₄N₄), in a periodic cell of 12.94 by 12.94 Å at 118° (1.48 nm²) that is 27.5 Å high. Those atoms and that height are the full layer's.", "dft": "Plane-wave PAW DFT, with a cutoff of 510 eV (around which the plane waves fade out), a 2×2 mesh of k-points shifted from Γ by 0.5 and 0.5 of a step, Gaussian smearing of 0.2 eV and a dipole correction. Each gas is one molecule in a box, at the same cutoff. Structures were converged on r²SCAN+rVV10's own forces, to 0.05 eV/Å, or at worst 0.1, unless a doubt says otherwise, by our optimiser, in which a learned potential only chooses the next point. Each energy is then a single point with a search for lower electronic states, magnetic ones included. The values in optB88-vdW and rev-vdW-DF2 are such single points on r²SCAN+rVV10's structures, and not those methods' own minima or saddles.", "search": "The structures were proposed by the potential PET-MAD (PET-MAD-S 1.6, learned from r²SCAN without spin), with D3(BJ) added. For binding, the whole precursor was dropped on the layer from up to 32 starts, and the lowest were briefly annealed with the layer. A reaction's own start counts as bound too, unless the potential's way in to it has a hump that would hinder it. A lower start behind such a hump is noted, or listed as a reaction if it binds by over 1.8 eV. Each search's energies count from the lowest, in DFT, of a few forms of the layer alone, among them any lower one that it had itself made. These reactions were searched, unless a note says otherwise: the sort that is fastest on the clean face and up to two others, at the roomiest places that the layer leaves, and the likeliest of a few sorts of attack on the inhibitor. For each, the precursor was lowered into the layer from up to 32 starts, held with its bonds half made, and annealed. The lowest structures were climbed to saddles, or scanned along those bonds. Where the top was low, the precursor was also drawn back out by stages, to look for a higher point on its way in. DFT then converged the best path's top and its products, but didn't follow the path between them. A saddle has a negative curvature in DFT along the reacting bonds, and may have soft unstable motions besides. Where none was reached, the top is a structure that springs held, without the springs' energy, which can lie above or below the true saddle. Where the way in has a top too, the values are for the one whose free energy at 500 K is estimated to be higher, and each rate takes whichever is higher by its own method and temperature. A second learned potential also annealed some of the best structures, and its structure is used where DFT found that clearly lower. A lower pose or path, or another reaction altogether, may exist.", "states": "All of these are r²SCAN+rVV10's, unless a key names another method. An atom's number is its place in the cell, and a bonded neighbour is any atom within about 1.3 times the sum of the covalent radii, which at a saddle can be a mere contact. Energies count from the surface before the step, with any arriving gas far away. Atoms' moments are Hirshfeld's. The dipole is the whole cell's, and is positive where its positive end is on top. The room above a site is the mean distance to the inhibitors' nearest heavy atom from points 1.5, 3 and 4.5 Å above it, each counted up to 6 Å. Positions are those of the precursor and the atoms that hold it, with the vacuum along +z.", "rates": "Rates are by transition-state theory, from each named method's energies on r²SCAN+rVV10's structures, with a value for each temperature. The spread is the range of the methods' logarithms. rev-vdW-DF2 and optB88-vdW are close kin, so their agreement shows little. Gases are ideal, with their translation, rigid rotation, symmetry number and spin. Estimated vibrations come from a rule of ours, which turns a gas's rigid motions into soft vibrations and is fitted to calculated ones, so their prefactors are only typical ones. On 919 calculated states, most of them outside that fit, it misses the free energy's thermal part by 12% on average (about 13-fold in a rate at 280 °C), and by far more with bulky ligands, so it's shifted to match a like calculated state where there is one. For a bulky precursor that is bonded or reacting on an insulator's layer, that shift instead comes from fits of ours to how tightly its structure is held, made on about 4,000 calculated states. With each face left out in turn, they miss those states' thermal part by 5% on average (about threefold in a rate at 250 °C). They're less sure in the most crowded states, and at a top that is no saddle. On a conductor's layer the same fits are used, and are less sure, since they were made on insulators. They're corrected there by half of their mean miss on the clean face, for that precursor or else for others. Every site is taken to cover 0.2 nm², to match the calculated one, to ignore its neighbours and to trap each molecule that strikes it while it's empty. Desorption follows from that by detailed balance. “At once” marks a constant over kT/h, about 10¹³ s⁻¹, where this theory fails and no spread is given. A reaction's rate is how fast an unreacted site is converted for good, if that were its only reaction. A product can fall back until its by-product leaves, or until a further step uses it up, which is assumed to take a second. Only the time that a site spends unreacted is counted, so a rate can exceed that step's. An H atom that splits off an arriving molecule on a metal is assumed not to return. The rate includes the wait for a molecule, so it can't exceed the collisions, and methods that all reach that limit may still differ on the barrier. Tunnelling, other conformers and a weakly bound molecule's free gliding are left out, so the spread isn't the whole error. These are single steps on an ideal face, and not rates of growth."}, "known_errors": ["A second check judged r²SCAN+rVV10's mean errors by pass marks that we fixed beforehand. Its measurements are mostly of small molecules, and its desorptions mostly of weakly bound ones, near 200 K. The 55 free-energy barriers to desorption from metals were 22% off, mostly too high, which passes, but is no better than guessing one value for all (rev-vdW-DF2 was 30% off, mostly too low, and misses). Without Au and Ag r²SCAN+rVV10's error is 32%, which would miss. The 31 on bare oxides and graphite were 18% off, which passes (rev-vdW-DF2 was 29% off, and misses). The 20 prefactors of desorption were 1.5 decades off, mostly too high, which only just passes, but is no better than guessing one value for all. The 16 free-energy barriers to a first reaction on metals were 26% off, mostly too low, which misses (rev-vdW-DF2 was 26% off, mostly too low, and misses). The 14 free-energy barriers to a layer's decomposition on metals were 51% off, mostly too high, which misses, and is no better than guessing one value for all (rev-vdW-DF2 was 50% off, and misses). The worst was four times too high, in a perfect layer that left its fragments no free site, and 3 more layers gave no value. The 10 chances that a precursor reacts at a collision were 4.2 decades off, too high in 8, which misses, and is no better than guessing one value for all (rev-vdW-DF2 was 4.0 decades off, too high in 8, and misses). About half of those references are our estimates from the dose that saturates a face, whereas the calculation is for its best site. The 12 chances that H₂ or CH₄ reacts at a collision with a metal were 1.6 decades off, too high in 12, which passes (rev-vdW-DF2 was 1.0 decades off, too high in 10, and passes). The 43 full layers' densities were 27% off, which misses. On metals the outcome was right for 42 of 43 molecules that react on heating, and 18 of 27 that leave whole, which misses. Another 5 of its slowest cases hadn't ended. No rate was checked for a precursor of Mo, Ru or Hf, on a native oxide, or for any precursor on a layer.", "The layer is one packing in a small periodic cell, on an ideal slab, and a missing molecule repeats in every cell. A real layer has a range of gaps, and boundaries and dirt, and can spread aside to make room. A co-reactant can also change it, as by hydrolysing a silane's remaining ligands. So these numbers don't say whether a real film grows. No barrier in a layer has been checked against a measurement.", "Forty cases on layers were searched again, from another seed and with twice the effort. In r²SCAN+rVV10, 76 bound states moved by 0.06 eV on average (5% of the binding), and three were lower by 0.2 to 0.9 eV. 126 reactions' tops moved by 0.15 eV (13% of their mean distance from the gas's level): 12 were lower by 0.2 to 1.3 eV, and 14 higher by 0.2 to 1.0. Both searches share their potentials and their rules for sites, and can miss the same path.", "Outside the rates, energies are electronic ones, extrapolated to no smearing, with no zero-point, thermal or entropy terms and no spin–orbit coupling. They hold for this slab and coverage, and the slab's size wasn't varied for this case.", "These are calculated steps on ideal slabs, and no forecast of whether or where a film grows, even where the methods agree. A rule that we built on such steps called 22 of 50 published cases of selective deposition rightly (44%), where always saying “no selectivity” gets 25."], "on_the_full_layer": {"doubts": ["Some of these results are doubtful; see the notes after them."], "the_layer_alone": {"room_above_the_roomiest_site_Å": 2.6, "work_function_eV": 3.13, "dipole_e_Å": 1.58}, "binding": {"value": {"quantity": "adsorption energy of the whole precursor, which is negative where it binds", "eV": {"r²SCAN+rVV10": -0.81, "optB88-vdW": -0.89, "rev-vdW-DF2": -0.67}, "agreement": "The slab's 3 methods with dispersion agree on the sign, and span 0.22 eV, or 27% of r²SCAN+rVV10's value."}, "held_by": "no bond or hydrogen bond, going by distances", "shortest_distances_Å": {"its H to an inhibitor's H": 2.03}, "height_of_its_Mo_above_the_undisturbed_layer's_highest_heavy_atom_Å": 1.4, "bader_charge_of_the_bound_molecule_e": 0.04}, "reactions": [{"sort": "scission of one of its C–H bonds", "equation": "Mo(C₆H₆)₂ → C₁₂H₁₁Mo* + H*, by C–H scission"}, {"sort": "scission of its Mo–C₆H₆ bond", "equation": "Mo(C₆H₆)₂ → Mo(C₆H₆)* + C₆H₆*", "outcome": "Its products didn't keep their bonds as DFT relaxed them."}], "not_searched": ["No attack on the inhibitor was searched, since none of the usual sorts suits it and this precursor."], "rates": {"celsius": [150, 250, 350], "gas_pressure_Pa": 10, "log10_collisions_with_a_site_per_second": [4.2, 4.2, 4.1], "the_whole_molecule": {"vibrations": "estimated", "entropy_of_adsorption_J_per_mol_K_at_250_C_and_1_bar": -163, "desorption": {"log10_prefactor_per_second_at_250_C": 16.4, "arrhenius_activation_energy_eV_at_250_C": {"r²SCAN+rVV10": 0.69, "rev-vdW-DF2": 0.56, "optB88-vdW": 0.78}, "log10_rate_constant_per_second": {"r²SCAN+rVV10": [8.2, 9.8, 10.8], "rev-vdW-DF2": [9.8, 11.1, 11.9], "optB88-vdW": [7.1, 8.9, 10.1], "spread": [2.7, 2.2, 1.8]}}, "log10_share_of_sites_taken_if_it_did_not_react": {"r²SCAN+rVV10": [-4.0, -5.6, -6.7], "rev-vdW-DF2": [-5.6, -6.9, -7.8], "optB88-vdW": [-2.9, -4.8, -6.0], "spread": [2.7, 2.1, 1.8]}}, "reactions": [{"equation": "Mo(C₆H₆)₂ → C₁₂H₁₁Mo* + H*, by C–H scission"}]}, "notes_on_the_results": {"doubts": ["The relaxation of the free precursor ran out of steps, with a largest force of 0.07 eV/Å."]}}, "run_times": ["annealing of the layer with the learned potential PET-MAD and D3(BJ), 2 runs (123 to 136 atoms): 211 to 296 s each on 16 vCPUs (AMD EPYC, Intel Xeon).", "search for the precursor's poses on the layer with the learned potential PET-MAD and D3(BJ), 2 runs (148 to 161 atoms): 741 to 814 s each on 16 vCPUs (AMD EPYC).", "search for the precursor's reaction in the layer with the learned potential PET-MAD and D3(BJ), 3 runs (148 to 161 atoms): 2,452 to 3,945 s each on 16 vCPUs (AMD EPYC).", "r²SCAN+rVV10 relaxation of a molecule in the DFT code, with the learned potential PET-MAD choosing the steps, 2 runs (25 atoms): 239 to 313 s each on 8 vCPUs (AMD EPYC).", "r²SCAN+rVV10 single point of a molecule in the DFT code, with a search for lower electronic states (25 atoms): 44 s on 8 vCPUs (AMD EPYC).", "r²SCAN+rVV10 relaxation, with the learned potential PET-MAD choosing the steps, 11 runs (123 to 161 atoms): 40 to 1,490 s each on 16 vCPUs (AMD EPYC, Intel Xeon).", "anneals by molecular dynamics, and relaxations with a learned potential, and not DFT, 5 runs (148 to 161 atoms): 67 to 149 s each on one shared H100.", "r²SCAN+rVV10 single point, with a search for lower electronic states, 8 runs (123 to 161 atoms): 814 to 2,715 s each on 16 vCPUs (AMD EPYC, Intel Xeon).", "r²SCAN+rVV10 search for a saddle in the DFT code, with the learned potential PET-MAD choosing the steps, 3 runs (148 to 161 atoms): 1,240 to 1,790 s each on 16 vCPUs (Intel Xeon).", "r²SCAN+rVV10 search for a saddle in the DFT code, with the learned potential PET-MAD choosing the steps (161 atoms): 504 s on 32 vCPUs (AMD EPYC).", "r²SCAN+rVV10 single point, with a search for lower electronic states (161 atoms): 277 s on 32 vCPUs (AMD EPYC).", "rev-vdW-DF2 single point, with a search for lower electronic states, 7 runs (123 to 161 atoms): 421 to 1,457 s each on 16 vCPUs (AMD EPYC, Intel Xeon).", "optB88-vdW single point, with a search for lower electronic states, 7 runs (123 to 161 atoms): 442 to 1,404 s each on 16 vCPUs (AMD EPYC, Intel Xeon).", "rev-vdW-DF2 single point of a molecule in the DFT code, with a search for lower electronic states (25 atoms): 20 s on 8 vCPUs (AMD EPYC).", "optB88-vdW single point of a molecule in the DFT code, with a search for lower electronic states (25 atoms): 20 s on 8 vCPUs (AMD EPYC).", "rev-vdW-DF2 single point, with a search for lower electronic states (161 atoms): 229 s on 32 vCPUs (AMD EPYC).", "optB88-vdW single point, with a search for lower electronic states (161 atoms): 174 s on 32 vCPUs (AMD EPYC)."]}